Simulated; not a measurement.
{"formula": "C7H12AgN5S3", "space_group": "P-1", "property": "effective masses", "method": {"name": "r²SCAN+rVV10 without spin–orbit coupling or phonons, as the bare bands' conductivity masses, averaged over each edge's carriers at 300 K", "program": "The DFT code and BoltzTraP2 26.3.1"}, "notes": ["A carrier's mass is the harmonic mean over directions.", "The distance to the next band is the least at one k-point, among the states within 0.1 eV of the edge.", "Values are capped at 50 mₑ. A heavier mass is only rough, and the interpolation's noise can make it far too light.", "Coordinates of k are in the reciprocal axes of the conventional cell.", "The remaining notes are on the crystal's structure and ground state.", "r²SCAN+rVV10 puts Cu's and Ag's filled d levels too high, so such a compound's gap is typically 0.6 to 1.1 eV too narrow, and can close."], "caution": "Some of these results are doubtful; see the notes after them.", "structure": {"cell": {"a": 5.669, "b": 8.742, "c": 11.69, "alpha": 91.95, "beta": 96.66, "gamma": 102.16}, "sites": [["Ag", "2i", 0.0571, 0.4411, 0.3539], ["C", "2i", 0.0711, 0.223, 0.0393], ["C", "2i", 0.0672, 0.2107, 0.584], ["C", "2i", 0.0757, 0.9958, 0.3052], ["C", "2i", 0.083, 0.6679, 0.1229], ["C", "2i", 0.2775, 0.9806, 0.4015], ["C", "2i", 0.2776, 0.3392, 0.9945], ["C", "2i", 0.3935, 0.8684, 0.8075], ["N", "2i", 0.1197, 0.137, 0.6783], ["N", "2i", 0.1312, 0.7835, 0.0516], ["N", "2i", 0.1448, 0.4146, 0.9061], ["N", "2i", 0.1517, 0.8598, 0.4699], ["N", "2i", 0.4048, 0.9844, 0.8635], ["H", "2i", 0.0181, 0.1067, 0.3157], ["H", "2i", 0.0288, 0.2667, 0.1217], ["H", "2i", 0.1138, 0.108, 0.0498], ["H", "2i", 0.1314, 0.9862, 0.2197], ["H", "2i", 0.2266, 0.4918, 0.8524], ["H", "2i", 0.2368, 0.8075, 0.5337], ["H", "2i", 0.2822, 0.165, 0.7289], ["H", "2i", 0.2968, 0.8579, 0.0562], ["H", "2i", 0.3459, 0.0909, 0.4527], ["H", "2i", 0.3753, 0.4239, 0.0632], ["H", "2i", 0.4037, 0.2802, 0.956], ["H", "2i", 0.4274, 0.9421, 0.3667], ["S", "2i", 0.2556, 0.37, 0.5395], ["S", "2i", 0.286, 0.6316, 0.2324], ["S", "2i", 0.386, 0.708, 0.7277]], "relaxed_in": "r²SCAN+rVV10", "starting_structure": "a measured one from the Crystallography Open Database"}, "values": {"electron_mass_mₑ": 2.5, "electron_masses_by_direction_mₑ": {"at 4° from [01−1]": 1.5, "at 18° from [111]": 2.7, "at 10° from a": 7.3}, "electron_density_of_states_mass_mₑ": 3.8, "effective_density_of_conduction_states_at_300_K_per_cm3": 1.8e+20, "conduction_bottom_at": "near k = (−0.16, 0.05, 0.03)", "distance_to_the_next_conduction_band_eV": 0.12, "hole_mass_mₑ": 5.0, "hole_masses_by_direction_mₑ": {"at 4° from a": 1.9, "at 5° from the normal to the ac plane": 13, "normal to the ab plane": "over 50"}, "hole_density_of_states_mass_mₑ": 5.3, "effective_density_of_valence_states_at_300_K_per_cm3": 3.1e+20, "valence_top_at": "zone-boundary point k = (0.5, 0, −0.5)", "distance_to_the_next_valence_band_eV": 0.08}, "ground_state": {"method": "r²SCAN+rVV10", "program": "dft", "energy_above_hull_meV_per_atom": 133, "magnetic_order": "none"}, "notes_on_the_results": {"notes": ["Holes, whose edge lies at the zone-boundary point k = (0.5, 0, −0.5): 1.90 mₑ at 4° from a, 12.9 at 5° from the normal to the ac plane and 840 normal to the ab plane, with a harmonic mean of 4.96. Their density-of-states mass, with all bands and valleys, is 5.33 mₑ. At the edge's own wavevector, the next band lies 0.20 eV lower. Among the states within 0.1 eV of the edge, that vertical distance falls to about 0.08 eV."], "on_the_method": {"known_error": "We have no test on crystals of molecules or on bands as narrow as its holes', whose masses depend strongly on the functional, and whose real carriers often hop as small polarons."}}, "run_times": {"this_property": ["r²SCAN+rVV10 single point with band energies, 6 runs (56 atoms, 24 k-points): from 14 s (bands at 1 k-point) to 61 s (bands at 320 k-points) on 16 vCPUs, summing to 4.0 min.", "BoltzTraP2, band interpolation and Boltzmann transport (56 atoms, 10 bands, 571 irreducible k-points): 5 s on 4 vCPUs (AMD EPYC).", "Together these used 64 vCPU-minutes."]}}